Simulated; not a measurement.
{"formula": "PdCuZn", "space_group": "P2_1/m", "property": "relaxed structure and formation energy", "method": {"name": "r²SCAN", "program": "dft", "known_error": "On alloys and other crystals with few anions or none in our tests, it missed measured formation enthalpies by 0.05 eV per atom and volumes by 1.5% on average. Its competing phases and elements may have used any of our builds. Put on one zero, their energies agreed within 0.13 meV per atom in nine of ten, but about one magnetic run in fifty ended in another state."}, "notes": ["A learned potential took the relaxation's first steps, and DFT finished it. No distortion of lower symmetry was looked for, except any that an order of spins or orbitals brings, so the crystal may be unstable against one.", "The hull is built from a list of measured and predicted phases of these elements, in the same method. Most of those were relaxed by a learned potential and then loosely by DFT, which in a few left the potential's cell as it was.", "In our tests the cohesive energies of 22 transition metals missed by 0.4 eV per atom on average, and a compound carries its elements' errors in proportion.", "The states at the Fermi level are averaged over about 0.1 eV.", "The formation energy is relative to fcc Pd (ferromagnetic in r²SCAN, unlike the real metal; the moments lower that metal by about 10 meV per Pd atom), fcc Cu and hcp Zn.", "Our list of phases has no other structure of this formula, so none was compared."], "values": {"formation_energy_eV_per_atom": -0.293, "energy_above_hull_meV_per_atom": 105, "cohesive_energy_eV_per_atom": 3.45, "band_gap_eV": 0.0, "states_at_fermi_level_per_eV_per_atom": 0.34, "unenhanced_sommerfeld_coefficient_mJ_per_K2_per_mol_of_atoms": 0.81, "density_g_per_cm3": 9.81, "volume_Å3_per_atom": 13.27, "magnetic_order": "none", "dimensions_of_bonding": 3, "is_polar": false, "nearest_neighbours_Å": {"Pd–Zn": 2.57, "Cu–Cu": 2.58}, "neighbours": {"Pd": "5 Zn at 2.57 to 2.71 Å, 5 Cu at 2.63 to 2.68 Å and 2 Pd at 2.77 Å [anticuboctahedron]", "Cu": "2 Cu at 2.58 Å, 5 Zn at 2.61 to 2.71 Å and 5 Pd at 2.63 to 2.68 Å [anticuboctahedron]", "Zn": "5 Pd at 2.57 to 2.71 Å, 5 Cu at 2.61 to 2.71 Å and 2 Zn at 2.69 Å [anticuboctahedron]"}, "lowest_mixture_of_other_formulas": [{"formula": "PdZn", "space_group": "P4/mmm", "share_of_atoms": 0.667, "formation_energy_eV_per_atom": -0.596, "structure_is_from": "the Materials Project"}, {"formula": "Cu", "share_of_atoms": 0.333}], "energy_above_that_mixture_meV_per_atom": 105}, "structure": {"cell": {"a": 4.554, "b": 4.374, "c": 4.617, "beta": 120}, "sites": [["Pd", "2e", 0.1813, 0.25, 0.489], ["Cu", "2e", 0.5053, 0.25, 0.1511], ["Zn", "2e", 0.8341, 0.25, 0.8236]], "relaxed_in": "r²SCAN", "before_relaxation": {"source": "a calculated one from the Alexandria database", "space_group": "P2_1/m", "cell": {"a": 4.631, "b": 4.447, "c": 4.654, "beta": 119.81}, "sites": [["Pd", "2e", 0.1803, 0.25, 0.4915], ["Cu", "2e", 0.5064, 0.25, 0.1537], ["Zn", "2e", 0.8319, 0.25, 0.8221]]}}, "notes_on_the_results": {"notes": ["No lower state came from starting with parallel spins."]}, "run_times": {"relaxation_and_ground_state": ["The learned potential PET-MAD, first guess at the structure, which DFT may not use (6 atoms): 24 s on 4 vCPUs (Intel Xeon).", "r²SCAN single point, 5 runs (6 atoms): from 14 s (120 k-points, spin-polarised) to 40 s (1,188 k-points) on 4 vCPUs (Intel Xeon), summing to 2.1 min.", "r²SCAN relaxation, 2 runs (6 atoms, 5 steps): 9 s (490 k-points) and 19 s (1,188 k-points) on 16 vCPUs (Intel Xeon).", "r²SCAN single point with band energies (6 atoms, 630 k-points, bands at 778 k-points): 11 s on 16 vCPUs (Intel Xeon).", "Together these used 20 vCPU-minutes."]}}